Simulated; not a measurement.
{"material": "amorphous SiO₂/largely crystalline HfO₂ with an oxide layer of 50% Na and 50% Ti", "family": "dipole layers between amorphous silica and largely crystalline hafnia", "design": {"dopant": "Ti", "codopant": "Na", "share": 50}, "added_cations_1e14_per_cm2": {"Na": 3.63, "Ti": 3.63}, "method": "Learned potentials made this structure. NEP89 quenched the two films, and PET-MAD relaxed them, and then, with every mass set to 25 u, melted the middle of the stack at 5000 K, held it at 3200 K for 4.5 ps, cooled it to 1400 K in 9 ps and then to 100 K, and relaxed it. r²SCAN at 500 eV (PAW, Γ point, dipole correction) then relaxed it for up to 12 steps, towards 0.12 eV/Å. Atoms tagged 0 stayed where the potentials put them, and those tagged 2 moved as one body. The undoped stacks' and crystalline oxides' values were calculated beforehand in the DFT code, with the same PAW files. A threshold shift is the vacuum step of a blank, which is the same stack with a layer of HfO₂, less this stack's.", "check_against_measurements": "This method missed its check: for six elements, differences between mean shifts were 0.32 V off, where 0.25 was allowed and predicting no change gives 0.44. That supports a large change's direction, and not its size. The other quantities are unchecked. No measured shift was compared for Na. Measured with Ti alone, in other stacks: about +0.25 V for 1 nm of its oxide (Maeng et al., Applied Physics Letters 96, 082905, 2010).", "limits": "There is no silicon channel, gate metal or fixed charge, and the layer was put at the interface by hand. The potentials have no explicit long-range electrostatics. PET-MAD's energies favour large dipoles more than r²SCAN's do, so it probably exaggerates differences between layers. The slab's free faces can set its gap. The melt's height is fixed by an assumed volume for each oxide, which the added thickness mostly repeats.", "note": "This is one small glass. Its step scatters from glass to glass by 0.6 to 1.2 V, depending on the layer, so only the mean of many is a prediction. A state's shares are as the DFT code divides it among the atoms, and another division would give other shares.", "zero_of_the_shifts": "The blank only adds HfO₂ to HfO₂, which should shift nothing, yet its vacuum step lies 0.26 ± 0.05 V from that of the stack with no layer, for an unknown cause. So the zero of these shifts is unsure by about that much, and those from the blank were mostly more negative than the measured ones.", "threshold_shift_of_all_cells_V": {"mean": -0.97, "standard_error": 0.075, "cells": 127, "mean_from_the_stack_with_no_layer": -0.704}, "r2SCAN": {"vacuum_step_hafnia_less_silica_eV": 0.679, "slab_gap_eV": 3.148, "highest_filled_state_shares": {"Si": 0.0, "O": 0.94, "Hf": 0.05, "Na": 0.01, "Ti": 0.0}, "lowest_empty_state_shares": {"Si": 0.01, "O": 0.21, "Hf": 0.02, "Na": 0.0, "Ti": 0.76}, "threshold_shift_V": -1.075, "largest_force_left_eV_per_angstrom": 0.053, "dopants": {"Na": {"effective_coordination_number": 4.69, "oxygen_bond_angstrom": 2.393, "share_of_its_oxygens_on_Si": 0.56, "share_of_its_oxygens_on_Hf": 0.67}, "Ti": {"effective_coordination_number": 4.22, "oxygen_bond_angstrom": 1.87, "share_of_its_oxygens_on_Si": 0.45, "share_of_its_oxygens_on_Hf": 0.65}}, "Si_O_Si_bridges": 40, "oxygens_on_one_Si": 16, "O_O_bonds": 0}, "structure_from_the_learned_potentials": {"cell_angstrom": [10.5, 10.5, 30.0], "elements": "Si O O Si Si Si Si O O Si Si O Si O O O O O O Si O O Si O O O O Si O Si O Si O O O O O O Si O O O Si O Si O Si Si O Si O Si Si O O Si O O O O O O O Si O Si O O O O O O O O O O Hf O O O O O O Hf Hf O Hf Hf Hf Hf O Hf O O Hf Hf Hf O O O O O O Hf Hf O O O O O O O Hf O O Hf O O O O O Hf O Hf O O O O O O O Hf O Hf O Hf Hf O O O Hf O Hf Hf O Na O Ti Ti O O Ti O O O O O Na Na Ti O Na", "tags": "111001111100101010001101100110101000101010111000011100101001101101110101111211211211111112111211211121221121112122111221211122121221121121112211111111111111111111", "positions_angstrom": [[8.323, 0.393, 13.934], [4.819, 5.12, 10.682], [5.304, 7.559, 11.384], [3.596, 3.694, 6.883], [5.059, 10.08, 8.703], [7.777, 5.224, 13.779], [3.906, 3.908, 15.546], [8.627, 0.041, 12.35], [1.964, 1.403, 15.764], [1.98, 9.535, 13.009], [6.963, 6.134, 8.47], [6.933, 4.547, 8.761], [9.718, 9.789, 11.405], [4.485, 0.013, 5.492], [6.636, 5.466, 12.638], [4.47, 0.942, 8.007], [2.763, 0.38, 13.488], [0.477, 1.61, 8.15], [4.698, 9.013, 7.555], [1.615, 8.083, 7.342], [5.269, 9.893, 12.595], [10.112, 6.149, 9.587], [4.222, 6.594, 6.836], [3.065, 3.492, 16.964], [8.843, 3.953, 13.384], [10.227, 4.294, 7.492], [6.672, 10.283, 8.869], [4.512, 8.986, 11.578], [5.707, 5.878, 18.354], [5.058, 1.201, 6.489], [7.255, 4.301, 15.042], [3.952, 9.093, 6.091], [9.946, 0.025, 9.978], [4.401, 7.62, 5.555], [2.312, 8.982, 6.132], [0.42, 6.954, 7.269], [0.617, 9.826, 12.207], [8.428, 6.353, 7.768], [4.428, 3.688, 10.015], [5.656, 6.439, 7.578], [2.116, 9.455, 17.153], [4.059, 3.789, 8.43], [1.706, 3.873, 10.95], [1.883, 5.264, 11.731], [7.237, 3.249, 9.669], [4.502, 2.638, 6.039], [7.608, 0.792, 7.97], [0.862, 3.185, 7.967], [8.03, 2.126, 8.842], [8.965, 6.777, 10.579], [5.033, 0.102, 15.806], [9.381, 4.086, 11.855], [9.959, 5.845, 8.008], [2.048, 3.235, 6.867], [9.273, 8.253, 11.114], [10.395, 0.1, 8.404], [7.435, 6.765, 9.944], [1.39, 3.783, 9.394], [3.802, 5.15, 6.234], [4.368, 9.676, 10.083], [3.189, 3.106, 10.967], [8.996, 0.065, 7.541], [2.757, 4.028, 14.368], [5.271, 6.056, 11.945], [0.916, 9.347, 8.142], [2.008, 2.201, 17.134], [5.764, 2.751, 10.223], [2.956, 8.62, 12.077], [6.688, 1.162, 6.654], [0.329, 3.308, 11.716], [2.917, 7.122, 7.75], [8.275, 3.499, 10.869], [3.839, 2.174, 20.556], [5.108, 8.384, 18.314], [9.242, 2.808, 19.574], [6.705, 0.228, 24.508], [6.781, 5.107, 16.896], [7.83, 1.474, 16.587], [8.635, 6.004, 22.868], [0.819, 7.134, 20.032], [8.182, 0.416, 19.368], [9.899, 3.964, 22.126], [8.16, 9.517, 14.794], [10.054, 4.23, 18.132], [3.07, 10.238, 15.478], [10.15, 3.768, 15.86], [4.46, 2.788, 18.729], [5.195, 6.903, 19.97], [0.025, 2.386, 21.028], [5.233, 5.804, 23.377], [9.332, 5.542, 19.592], [5.594, 2.203, 21.639], [3.392, 9.92, 20.502], [3.546, 9.395, 23.336], [9.665, 7.396, 18.695], [10.261, 5.892, 21.463], [7.572, 7.582, 22.161], [6.193, 3.079, 19.848], [8.223, 3.724, 17.441], [6.386, 8.392, 20.601], [6.618, 4.805, 24.351], [10.257, 8.152, 16.676], [0.338, 7.505, 22.631], [5.465, 9.846, 23.317], [6.668, 9.683, 19.064], [0.164, 9.363, 19.365], [7.379, 2.67, 22.418], [6.131, 6.072, 21.564], [3.738, 4.608, 19.608], [3.41, 7.186, 20.752], [1.957, 2.467, 22.252], [8.975, 7.759, 20.677], [2.71, 0.539, 22.08], [6.031, 7.874, 23.488], [6.982, 1.344, 14.149], [1.643, 7.552, 16.261], [1.121, 4.125, 19.879], [6.351, 0.26, 21.7], [4.591, 4.091, 22.354], [3.034, 6.789, 17.69], [3.479, 6.535, 23.879], [2.865, 3.951, 21.431], [4.708, 5.244, 15.953], [2.078, 10.154, 19.114], [8.514, 9.261, 22.779], [9.858, 0.796, 22.223], [3.798, 8.171, 15.643], [8.87, 2.391, 24.457], [2.97, 1.349, 18.166], [1.806, 5.63, 21.845], [4.426, 1.281, 22.904], [8.374, 7.812, 15.909], [5.733, 0.89, 18.492], [8.148, 0.92, 23.338], [8.009, 8.651, 17.917], [10.178, 9.316, 21.496], [8.272, 4.047, 23.552], [8.433, 6.577, 14.303], [1.282, 0.956, 20.377], [0.718, 5.95, 17.719], [2.429, 7.663, 22.635], [1.424, 9.594, 22.384], [7.515, 2.137, 18.611], [2.133, 5.911, 19.28], [4.763, 2.666, 14.958], [5.852, 8.741, 14.323], [9.509, 1.4, 14.477], [4.731, 7.258, 16.895], [2.51, 5.584, 13.446], [6.417, 7.145, 16.033], [1.515, 6.397, 14.648], [6.046, 1.565, 15.803], [1.645, 8.974, 14.524], [9.242, 5.71, 11.785], [4.208, 6.096, 13.167], [8.565, 6.172, 17.204], [0.608, 2.453, 17.803], [1.106, 2.156, 13.873], [9.656, 10.482, 17.455], [8.761, 2.911, 15.405], [5.843, 3.104, 17.218], [4.851, 1.53, 12.785]]}, "structure_after_r2SCAN": {"cell_angstrom": [10.5, 10.5, 30.0], "elements": "Si O O Si Si Si Si O O Si Si O Si O O O O O O Si O O Si O O O O Si O Si O Si O O O O O O Si O O O Si O Si O Si Si O Si O Si Si O O Si O O O O O O O Si O Si O O O O O O O O O O Hf O O O O O O Hf Hf O Hf Hf Hf Hf O Hf O O Hf Hf Hf O O O O O O Hf Hf O O O O O O O Hf O O Hf O O O O O Hf O Hf O O O O O O O Hf O Hf O Hf Hf O O O Hf O Hf Hf O Na O Ti Ti O O Ti O O O O O Na Na Ti O Na", "tags": "111001111100101010001101100110101000101010111000011100101001101101110101111211211211111112111211211121221121112122111221211122121221121121112211111111111111111111", "positions_angstrom": [[8.221, 0.453, 13.889], [4.796, 5.137, 10.65], [5.235, 7.573, 11.31], [3.596, 3.694, 6.883], [5.059, 10.08, 8.703], [7.706, 5.264, 13.743], [3.791, 3.97, 15.474], [8.581, 0.088, 12.315], [1.848, 1.472, 15.698], [1.934, 9.578, 12.981], [6.963, 6.134, 8.47], [6.933, 4.547, 8.761], [9.676, 9.826, 11.39], [4.485, 0.013, 5.492], [6.602, 5.5, 12.567], [4.47, 0.942, 8.007], [2.728, 0.418, 13.447], [0.477, 1.61, 8.15], [4.698, 9.013, 7.555], [1.615, 8.083, 7.342], [5.261, 9.908, 12.539], [10.108, 6.168, 9.582], [4.222, 6.594, 6.836], [2.943, 3.558, 16.886], [8.776, 3.995, 13.357], [10.227, 4.294, 7.492], [6.672, 10.283, 8.869], [4.469, 9.004, 11.551], [5.597, 5.921, 18.296], [5.058, 1.201, 6.489], [7.15, 4.344, 14.984], [3.952, 9.093, 6.091], [9.922, 0.049, 9.96], [4.401, 7.62, 5.555], [2.312, 8.982, 6.132], [0.42, 6.954, 7.269], [0.586, 9.878, 12.162], [8.428, 6.353, 7.768], [4.422, 3.694, 10.018], [5.656, 6.439, 7.578], [1.974, 9.51, 17.102], [4.059, 3.789, 8.43], [1.705, 3.911, 10.948], [1.878, 5.339, 11.65], [7.237, 3.254, 9.671], [4.502, 2.638, 6.039], [7.608, 0.792, 7.97], [0.862, 3.185, 7.967], [8.03, 2.126, 8.842], [8.958, 6.807, 10.569], [4.924, 0.178, 15.752], [9.371, 4.133, 11.855], [9.959, 5.845, 8.008], [2.048, 3.235, 6.867], [9.247, 8.288, 11.092], [10.395, 0.1, 8.404], [7.428, 6.78, 9.934], [1.39, 3.783, 9.394], [3.802, 5.15, 6.234], [4.32, 9.693, 10.056], [3.179, 3.125, 10.969], [8.996, 0.065, 7.541], [2.646, 4.106, 14.295], [5.225, 6.088, 11.91], [0.916, 9.347, 8.142], [1.879, 2.274, 17.066], [5.763, 2.763, 10.223], [2.916, 8.651, 12.064], [6.688, 1.162, 6.654], [0.329, 3.367, 11.737], [2.917, 7.122, 7.75], [8.297, 3.53, 10.842], [3.666, 2.257, 20.485], [4.979, 8.424, 18.253], [9.105, 2.864, 19.513], [6.53, 0.288, 24.448], [6.662, 5.162, 16.843], [7.701, 1.532, 16.529], [8.46, 6.064, 22.808], [0.668, 7.197, 19.976], [8.032, 0.46, 19.321], [9.724, 4.024, 22.066], [8.047, 9.575, 14.739], [9.918, 4.308, 18.095], [2.957, 10.304, 15.462], [10.037, 3.88, 15.796], [4.325, 2.865, 18.678], [5.033, 6.932, 19.915], [-0.143, 2.435, 20.993], [5.057, 5.864, 23.317], [9.19, 5.605, 19.541], [5.41, 2.287, 21.597], [3.224, 9.991, 20.434], [3.37, 9.456, 23.276], [9.512, 7.472, 18.649], [10.085, 5.95, 21.422], [7.396, 7.642, 22.101], [6.048, 3.123, 19.795], [8.098, 3.774, 17.386], [6.219, 8.434, 20.542], [6.442, 4.866, 24.291], [10.127, 8.211, 16.621], [0.162, 7.565, 22.571], [5.29, 9.907, 23.257], [6.503, 9.743, 19.024], [0.001, 9.419, 19.311], [7.204, 2.731, 22.358], [5.961, 6.122, 21.505], [3.614, 4.709, 19.565], [3.264, 7.248, 20.723], [1.782, 2.527, 22.192], [8.811, 7.807, 20.626], [2.534, 0.599, 22.02], [5.855, 7.935, 23.428], [6.872, 1.39, 14.07], [1.513, 7.614, 16.229], [0.984, 4.186, 19.806], [6.175, 0.32, 21.64], [4.416, 4.151, 22.294], [2.911, 6.848, 17.633], [3.303, 6.596, 23.819], [2.688, 4.017, 21.37], [4.592, 5.302, 15.889], [1.908, 10.23, 19.058], [8.338, 9.322, 22.719], [9.682, 0.856, 22.163], [3.695, 8.247, 15.593], [8.694, 2.451, 24.397], [2.826, 1.416, 18.102], [1.63, 5.69, 21.785], [4.25, 1.342, 22.844], [8.251, 7.867, 15.863], [5.587, 0.953, 18.445], [7.972, 0.98, 23.278], [7.857, 8.709, 17.864], [9.998, 9.363, 21.459], [8.096, 4.107, 23.492], [8.363, 6.613, 14.266], [1.123, 1.037, 20.302], [0.593, 6.013, 17.657], [2.253, 7.723, 22.575], [1.248, 9.654, 22.324], [7.38, 2.191, 18.568], [1.98, 5.978, 19.224], [4.657, 2.74, 14.874], [5.735, 8.857, 14.348], [9.402, 1.457, 14.446], [4.609, 7.304, 16.833], [2.448, 5.674, 13.391], [6.302, 7.2, 15.97], [1.45, 6.49, 14.582], [5.937, 1.643, 15.738], [1.546, 9.046, 14.487], [9.242, 5.752, 11.779], [4.175, 6.13, 13.138], [8.443, 6.227, 17.152], [0.473, 2.532, 17.719], [1.01, 2.172, 13.802], [9.488, 10.534, 17.405], [8.672, 2.98, 15.376], [5.714, 3.153, 17.156], [4.785, 1.532, 12.783]]}, "run_times": ["melt and quench of 2 cells with the learned potential PET-MAD, 64 runs (162 atoms): 1,758 to 5,861 s each on 4 vCPUs (AMD EPYC, Intel Xeon).", "r²SCAN relaxation, 127 runs (162 atoms): 90 to 885 s each on 16 vCPUs (AMD EPYC, Intel Xeon).", "HSE06 single point, 4 runs (162 atoms): 445 to 780 s each on 16 vCPUs (AMD EPYC, Intel Xeon)."]}